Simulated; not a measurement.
{"formula": "Y2PdPtSb2", "space_group": "Pm", "property": "electric field gradients and quadrupole couplings", "method": {"name": "r²SCAN", "program": "dft", "known_error": "In our tests on 74 crystals, 83 quadrupole couplings of various elements lay typically 10% from the measured ones, and within 25% four times in five, though small ones can be far off."}, "notes": ["The gradients are for atoms at rest. Vzz is the tensor's principal value of largest size. A coupling is the size of eQVzz/h, for the isotope's tabulated quadrupole moment Q (Stone, IAEA, INDC(NDS)-0833, 2021). A site's number counts its element's sites in the structure's order.", "Spin–orbit coupling is left out, which can move the gradients at and beside Pt and Sb. In our tests it moved some heavy elements' by next to nothing, and Bi's in Bi₂Se₃ by over half.", "The remaining notes are on the crystal's structure and ground state.", "The ground state's band edges weren't searched for again with spin–orbit coupling, so its gap with that may be too wide. The ground state's two gaps alone don't show whether spin–orbit coupling has inverted the bands.", "With spin–orbit coupling a gap in r²SCAN is usually too narrow, unless the bands are inverted, so it needn't be nearer the real one than the gap without."], "caution": "Some of these results are doubtful; see the notes after them.", "structure": {"cell": {"a": 8.059, "b": 4.652, "c": 15.432, "beta": 100.02}, "sites": [["Y", "1a", 0, 0, 0], ["Y", "1a", 0.2505, 0, 0.7483], ["Y", "1a", 0.5, 0, 0.499], ["Y", "1a", 0.7491, 0, 0.2489], ["Y", "1b", -0.0005, 0.5, 0.4993], ["Y", "1b", 0.2502, 0.5, 0.2486], ["Y", "1b", 0.5004, 0.5, 0.9998], ["Y", "1b", 0.7491, 0.5, 0.7488], ["Pd", "1a", 0.0623, 0, 0.1879], ["Pd", "1a", 0.5629, 0, 0.6865], ["Pd", "1a", 0.8131, 0, 0.4364], ["Pd", "1b", 0.563, 0.5, 0.1872], ["Pt", "1a", 0.3109, 0, 0.9352], ["Pt", "1b", 0.062, 0.5, 0.6875], ["Pt", "1b", 0.3109, 0.5, 0.4361], ["Pt", "1b", 0.813, 0.5, 0.9354], ["Sb", "1a", 0.1247, 0, 0.3741], ["Sb", "1a", 0.3748, 0, 0.1241], ["Sb", "1a", 0.6248, 0, 0.8744], ["Sb", "1a", 0.8748, 0, 0.6241], ["Sb", "1b", 0.1251, 0.5, 0.8742], ["Sb", "1b", 0.3746, 0.5, 0.6236], ["Sb", "1b", 0.6247, 0.5, 0.3742], ["Sb", "1b", 0.8749, 0.5, 0.1245]], "relaxed_in": "r²SCAN", "starting_structure": "a calculated one from the Open Quantum Materials Database"}, "values": {"sites": {"Y1": {"Vzz_1e21_V_per_m2": 1.4, "asymmetry": 0.01}, "Y2": {"Vzz_1e21_V_per_m2": 1.52, "asymmetry": 0.05}, "Y3": {"Vzz_1e21_V_per_m2": -1.58, "asymmetry": 0.99}, "Y4": {"Vzz_1e21_V_per_m2": 0.066, "asymmetry": 0.66}, "Y5": {"Vzz_1e21_V_per_m2": -1.61, "asymmetry": 0.99}, "Y6": {"Vzz_1e21_V_per_m2": -1.57, "asymmetry": 0.04}, "Y7": {"Vzz_1e21_V_per_m2": 1.4, "asymmetry": 0.01}, "Y8": {"Vzz_1e21_V_per_m2": 1.6, "asymmetry": 0.98}, "Pd1": {"Vzz_1e21_V_per_m2": null}, "Pd2": {"Vzz_1e21_V_per_m2": null}, "Pd3": {"Vzz_1e21_V_per_m2": null}, "Pd4": {"Vzz_1e21_V_per_m2": null}, "Pt1": {"Vzz_1e21_V_per_m2": null}, "Pt2": {"Vzz_1e21_V_per_m2": null}, "Pt3": {"Vzz_1e21_V_per_m2": null}, "Pt4": {"Vzz_1e21_V_per_m2": null}, "Sb1": {"Vzz_1e21_V_per_m2": -5.24, "asymmetry": 0.99, "isotope": "121Sb", "quadrupole_coupling_size_MHz": 68.8, "highest_NQR_line_MHz": 18.2}, "Sb2": {"Vzz_1e21_V_per_m2": 5.09, "asymmetry": 0.01, "Vzz_axis": "towards a neighbouring Pt", "isotope": "121Sb", "quadrupole_coupling_size_MHz": 66.8, "highest_NQR_line_MHz": 20.0}, "Sb3": {"Vzz_1e21_V_per_m2": -5.2, "asymmetry": 0.0, "Vzz_axis": "towards a neighbouring Pd", "isotope": "121Sb", "quadrupole_coupling_size_MHz": 68.3, "highest_NQR_line_MHz": 20.5}, "Sb4": {"Vzz_1e21_V_per_m2": -5.27, "asymmetry": 0.91, "Vzz_axis": "at 34° to its shortest bond (to Pd)", "isotope": "121Sb", "quadrupole_coupling_size_MHz": 69.2, "highest_NQR_line_MHz": 18.6}, "Sb5": {"Vzz_1e21_V_per_m2": -0.24, "asymmetry": 0.81, "Vzz_axis": "at 23° to its shortest bond (to Pt)", "isotope": "121Sb", "quadrupole_coupling_size_MHz": 3.13, "highest_NQR_line_MHz": 0.854}, "Sb6": {"Vzz_1e21_V_per_m2": -5.4, "asymmetry": 0.92, "Vzz_axis": "along b", "isotope": "121Sb", "quadrupole_coupling_size_MHz": 70.9, "highest_NQR_line_MHz": 19.0}, "Sb7": {"Vzz_1e21_V_per_m2": 5.12, "asymmetry": 0.11, "Vzz_axis": "towards a neighbouring Pt", "isotope": "121Sb", "quadrupole_coupling_size_MHz": 67.2, "highest_NQR_line_MHz": 20.1}, "Sb8": {"Vzz_1e21_V_per_m2": 5.18, "asymmetry": 0.02, "Vzz_axis": "towards a neighbouring Pt", "isotope": "121Sb", "quadrupole_coupling_size_MHz": 68.1, "highest_NQR_line_MHz": 20.4}}}, "ground_state": {"method": "r²SCAN", "program": "dft", "energy_above_hull_meV_per_atom": 1, "magnetic_order": "none"}, "notes_on_the_results": {"notes": ["In 10²¹ V/m², Vzz comes out as −0.38 (asymmetry 0.16) at Pd1, −0.25 (asymmetry 0.11) at Pd2, −0.28 (asymmetry 0.84) at Pd3, −0.12 (asymmetry 0.92) at Pd4, +1.59 (asymmetry 0.38) at Pt1, −0.84 (asymmetry 0.71) at Pt2, −0.68 (asymmetry 0.72) at Pt3 and +1.48 (asymmetry 0.43) at Pt4. That isn't given as a value, since it's what is left of large parts that cancel, on which our codes have disagreed.", "By Löwdin's projections, Sb1's p orbital along the axis of Vzz holds 1.28 electrons, and the two across it 1.24 each on average; Sb4's p orbital along the axis of Vzz holds 1.29 electrons, and the two across it 1.25 each on average; Sb6's p orbital along the axis of Vzz holds 1.29 electrons, and the two across it 1.25 each on average. These counts move charge from anions to cations, so they compare only between sites with like neighbours, and to about 0.03 electron. In our tests an imbalance of under 0.2 electron followed the gradient poorly.", "Where the asymmetry is near 1, Vzz's sign and axis say little.", "The remaining notes are on the crystal's structure and ground state.", "Without spin–orbit coupling, a narrow gap in r²SCAN of a compound of Sb, Te, Hg or Tl can be too wide as well as too narrow."]}, "run_times": {"this_property": ["r²SCAN single point with electric field gradients (24 atoms, 64 k-points): 41 s on 16 vCPUs (Intel Xeon).", "r²SCAN single point (24 atoms, 64 k-points): 43 s on 16 vCPUs (Intel Xeon).", "Together these used 22 vCPU-minutes."]}}